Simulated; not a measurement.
{"material": "amorphous Si₈₂Al₁₈ oxynitride with 73% N", "family": "silicate glasses and oxynitrides", "design": {"base": "Si", "second": "Al", "second_percent": 18, "third": null, "third_percent": 0, "fourth": null, "fourth_percent": 0, "nitrogen": 73}, "nominal_atomic_percent": {"Al": 7.5, "N": 42.57, "O": 15.75, "Si": 34.18}, "method": "One cell of this glass, which learned potentials quenched from the melt and DFT then relaxed. One cell's values scatter about the glass's. Springs kept the hot anions from pairing. So fast a quench leaves more disorder than a real glass has, and the composition may really crystallise or unmix. VASP then calculated the cells in r²SCAN+rVV10 at one k-point, without spin. A cell counts as relaxed if no force is over 0.15 eV/Å. A learned potential proposes how the ions follow a strain or a field, and directions in which it slides are pinned. That can leave one cell's modulus a fifth too high. The moduli are Voigt's averages, an upper bound. Neighbours are counted within 1.32 times the cation's usual distance to its three nearest anions, and their means are over the cations. The mean bond length averages each kind of bond's median. The formation energy is from the elements' crystals and molecules, whose runs had their own cutoff and k-meshes, with no correction. The electrons' responses are plain r²SCAN's. The spectrum is of independent electrons on a finer mesh, with the empty bands raised by HSE06's shift. Tauc's line is fitted where α is 30,000 to 200,000 per cm, and no gap is given where it ends well below the cells' lowest transitions. The index is at 633 nm, from ε∞ in a finite field, with that spectrum's dispersion.", "check_against_measurements": {"summary": "Against measurements on dense films and bulk glasses of oxides and oxynitrides, this method's mean error, and its root-mean-square error in a change, were: density 1% low and 5% (45 cases); Young's modulus 18% low and 21% (29 cases); index 1% high and 3% (34 cases); dielectric constant κ 3% low and 37% (76 cases); Tauc gap 13% low and 23% (31 cases, and 1 with no value). Over amorphous materials of all sorts, they were 1% high and 2% for 50 bond lengths, and 1% high and 13% for 53 coordination numbers. No formation energy or thermal conductivity was compared.", "properties": {"density": {"bar": "met", "least_change_taken_as_resolved": "12%"}, "Young's modulus": {"bar": "missed, with an error in a change of 21% (23% among films), against a bar of 11% and 64% for predicting no change", "least_change_taken_as_resolved": "26%"}, "refractive index": {"bar": "missed, with an error in a change of 4.1% among films, against a bar of 3.5% and 19% for predicting no change", "least_change_taken_as_resolved": "7%"}, "dielectric constant κ": {"bar": "missed, with an error in a change of 37% (45% among films), against a bar of 15% and 90% for predicting no change", "least_change_taken_as_resolved": "45%"}, "Tauc gap": {"bar": "missed, with an error in a change of 23%, against a bar of 9% and 39% for predicting no change", "least_change_taken_as_resolved": "26%"}, "mean bond length": {"bar": "missed, with an error in a change of 2.7% among films, against a bar of 2% and 22% for predicting no change", "least_change_taken_as_resolved": "4%"}, "mean coordination number": {"bar": "missed, with an error in a change of 13% (15% among films), against a bar of 10% and 69% for predicting no change", "least_change_taken_as_resolved": "17%"}}}, "atoms_in_the_cell": {"Al": 8, "N": 44, "O": 16, "Si": 35}, "density_g_per_cm3": 2.987, "youngs_modulus_gpa": 207.076, "mean_coordination": 4.047, "mean_bond_length_angstrom": 1.751, "formation_energy_ev_per_atom": -1.581, "static_dielectric_constant": 7.9, "refractive_index": 1.914, "tauc_gap_ev": 4.865, "bulk_modulus_gpa": 145.818, "shear_modulus_gpa": 81.957, "electronic_dielectric_constant": 3.578, "hse06_gap_between_levels_at_gamma_ev": 4.571, "failures": [], "structure_from_the_learned_potential": {"cubic_cell_side_angstrom": 10.496, "positions_angstrom": {"Al": [[6.667, 8.019, 8.312], [7.852, 5.153, 7.155], [7.844, 2.59, 3.609], [2.399, 7.628, 5.285], [6.725, 3.199, 9.268], [2.652, 3.028, 2.313], [1.381, 7.85, 7.943], [10.472, 3.791, 5.124]], "N": [[3.923, 0.72, 3.408], [9.215, 7.585, 5.573], [2.635, 8.58, 6.811], [4.57, 2.879, 1.937], [6.315, 9.383, 9.589], [8.277, 6.71, 0.892], [7.477, 8.982, 7.004], [0.9, 0.53, 9.394], [9.964, 2.927, 10.174], [1.992, 7.704, 9.708], [6.555, 1.261, 3.171], [7.29, 3.484, 7.615], [1.988, 4.714, 9.733], [7.346, 1.085, 6.108], [4.017, 3.167, 4.455], [1.667, 3.712, 5.993], [5.04, 9.774, 5.772], [8.19, 3.869, 2.25], [3.04, 9.097, 4.137], [6.327, 1.471, 10.153], [4.883, 3.789, 9.918], [10.209, 8.656, 8.111], [1.111, 6.428, 6.628], [6.31, 5.823, 6.251], [0.108, 5.353, 4.095], [3.923, 0.753, 0.092], [0.331, 4.268, 1.575], [2.879, 1.092, 5.928], [7.624, 6.215, 3.707], [8.866, 0.312, 9.492], [9.521, 2.156, 4.755], [2.2, 9.277, 1.798], [3.639, 5.091, 7.682], [7.275, 9.23, 4.215], [2.924, 2.338, 8.559], [2.605, 4.829, 2.888], [7.767, 9.748, 1.4], [3.467, 6.017, 5.423], [1.509, 2.322, 3.667], [10.22, 8.843, 0.452], [1.291, 6.658, 1.409], [2.048, 2.429, 0.661], [6.857, 3.544, 4.86], [4.203, 10.448, 8.131]], "O": [[6.146, 5.316, 1.51], [1.041, 7.761, 4.132], [4.998, 7.642, 7.569], [5.073, 2.3, 6.935], [9.671, 1.757, 2.194], [0.373, 10.333, 3.598], [8.015, 6.574, 8.43], [9.261, 8.088, 2.877], [5.234, 5.466, 3.734], [5.266, 9.327, 2.218], [9.648, 10.238, 6.033], [6.031, 6.376, 9.72], [3.823, 6.129, 0.51], [9.77, 1.944, 7.515], [7.711, 4.433, 10.042], [9.383, 4.953, 6.229]], "Si": [[3.716, 10.466, 4.925], [1.437, 9.139, 3.397], [0.101, 1.435, 3.523], [9.071, 1.236, 6.192], [9.499, 3.229, 1.406], [2.27, 6.221, 0.036], [8.271, 7.785, 4.142], [5.185, 5.38, 0.26], [6.579, 2.636, 6.341], [6.766, 9.931, 5.774], [2.292, 5.183, 6.53], [4.856, 2.218, 0.46], [4.166, 9.075, 7.111], [3.793, 4.87, 4.04], [7.663, 6.021, 9.951], [10.27, 6.256, 5.51], [8.848, 8.345, 1.344], [2.361, 1.314, 9.94], [5.1, 0.056, 9.539], [1.303, 8.23, 0.727], [2.507, 2.544, 5.047], [9.97, 1.595, 9.117], [3.726, 9.711, 2.562], [6.538, 5.233, 4.658], [0.996, 3.645, 0.143], [9.172, 8.843, 6.77], [7.438, 10.484, 10.346], [4.99, 2.065, 3.338], [6.712, 10.056, 2.772], [7.66, 5.517, 2.122], [3.364, 3.957, 8.942], [3.752, 1.444, 7.358], [1.029, 5.444, 2.64], [10.222, 9.697, 9.459], [4.726, 6.092, 6.752]]}}, "structure_relaxed_by_dft": {"cubic_cell_side_angstrom": 10.481, "positions_angstrom": {"Al": [[6.637, 7.984, 8.337], [7.852, 5.142, 7.143], [7.829, 2.585, 3.607], [2.392, 7.613, 5.277], [6.722, 3.19, 9.261], [2.661, 3.029, 2.31], [1.372, 7.849, 7.916], [10.455, 3.778, 5.115]], "N": [[3.918, 0.717, 3.411], [9.199, 7.569, 5.569], [2.622, 8.585, 6.789], [4.57, 2.884, 1.941], [6.309, 9.371, 9.595], [8.282, 6.705, 0.892], [7.45, 8.947, 7.013], [0.901, 0.533, 9.379], [9.95, 2.923, 10.152], [1.986, 7.703, 9.675], [6.549, 1.26, 3.174], [7.276, 3.479, 7.608], [1.975, 4.715, 9.698], [7.334, 1.075, 6.107], [4.005, 3.159, 4.443], [1.658, 3.701, 5.991], [5.026, 9.757, 5.775], [8.166, 3.862, 2.245], [3.036, 9.077, 4.129], [6.321, 1.474, 10.153], [4.885, 3.788, 9.903], [10.186, 8.637, 8.107], [1.114, 6.427, 6.609], [6.307, 5.827, 6.249], [0.105, 5.337, 4.084], [3.914, 0.752, 0.113], [0.308, 4.285, 1.558], [2.856, 1.083, 5.928], [7.614, 6.207, 3.704], [8.851, 0.317, 9.475], [9.501, 2.144, 4.736], [2.204, 9.264, 1.791], [3.644, 5.079, 7.669], [7.264, 9.217, 4.218], [2.922, 2.331, 8.556], [2.604, 4.832, 2.874], [7.765, 9.742, 1.407], [3.464, 6.004, 5.412], [1.504, 2.328, 3.657], [10.212, 8.844, 0.457], [1.296, 6.654, 1.392], [2.055, 2.449, 0.657], [6.848, 3.537, 4.865], [4.191, 10.424, 8.142]], "O": [[6.128, 5.344, 1.5], [1.037, 7.737, 4.121], [4.97, 7.631, 7.571], [5.059, 2.276, 6.917], [9.665, 1.757, 2.175], [0.377, 10.319, 3.592], [8.042, 6.544, 8.413], [9.257, 8.077, 2.881], [5.233, 5.447, 3.731], [5.265, 9.317, 2.215], [9.629, 10.209, 6.028], [6.05, 6.374, 9.673], [3.822, 6.138, 0.467], [9.764, 1.94, 7.487], [7.702, 4.416, 10.052], [9.376, 4.932, 6.213]], "Si": [[3.701, 10.447, 4.927], [1.436, 9.121, 3.386], [0.102, 1.436, 3.506], [9.056, 1.224, 6.175], [9.472, 3.231, 1.392], [2.263, 6.221, 0.009], [8.255, 7.774, 4.142], [5.186, 5.386, 0.238], [6.571, 2.626, 6.34], [6.753, 9.906, 5.781], [2.287, 5.17, 6.521], [4.849, 2.219, 0.466], [4.151, 9.062, 7.11], [3.787, 4.859, 4.03], [7.689, 6.004, 9.936], [10.254, 6.246, 5.496], [8.844, 8.342, 1.35], [2.357, 1.315, 9.934], [5.089, 0.048, 9.548], [1.309, 8.225, 0.714], [2.497, 2.534, 5.045], [9.956, 1.596, 9.09], [3.723, 9.7, 2.562], [6.536, 5.222, 4.658], [0.987, 3.656, 0.138], [9.142, 8.819, 6.774], [7.43, 10.477, 10.341], [4.984, 2.061, 3.336], [6.709, 10.044, 2.777], [7.645, 5.514, 2.116], [3.363, 3.949, 8.931], [3.738, 1.428, 7.356], [1.026, 5.442, 2.627], [10.206, 9.689, 9.446], [4.721, 6.084, 6.739]]}}, "run_times": ["melt and quench on the learned potential PET-MAD-S 1.6 (with VASP's single points, to correct its pressure), 6 runs (101 to 103 atoms): 4,833 to 8,122 s each on 4 vCPUs (AMD EPYC).", "r²SCAN+rVV10 relaxation in VASP, 6 runs (101 to 103 atoms): 198 to 367 s each on 16 vCPUs (AMD EPYC, Intel Xeon).", "r²SCAN response to a field in VASP, 4 runs (101 to 103 atoms): 433 to 1,131 s each on 16 vCPUs (AMD EPYC, Intel Xeon).", "r²SCAN+rVV10 force constants in VASP, 4 runs (101 to 103 atoms): 689 to 1,226 s each on 16 vCPUs (AMD EPYC).", "r²SCAN+rVV10 elastic constants in VASP, 6 runs (101 to 103 atoms): 471 to 1,103 s each on 16 vCPUs (AMD EPYC, Intel Xeon).", "HSE06 levels in VASP, 4 runs (101 to 103 atoms): 82 to 109 s each on 16 vCPUs (AMD EPYC, Intel Xeon).", "r²SCAN optical spectrum in VASP, 4 runs (101 to 103 atoms): 310 to 674 s each on 16 vCPUs (AMD EPYC, Intel Xeon)."]}